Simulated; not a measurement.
{"formula": "Ba2HgB2S6", "space_group": "C2/m", "property": "refractive index and optical absorption", "method": {"name": "r²SCAN by independent particles, moved to HSE06's gap, without excitons, local fields, phonons or spin–orbit coupling", "program": "dft", "known_error": "In our tests on 54 crystals with direct gaps over 1.2 eV, it missed the refractive index measured below the gap by 3% on average, while Abbe numbers were about a quarter too high, and absorption near the edge was often only half the measured."}, "notes": ["Local fields, which are strong in a molecule or a molecular ion, would lower the index most along its bonds, and can halve the birefringence. If p, d or f levels of Hg form a band edge, spin–orbit coupling mixes them, which can brighten a weak or forbidden transition, though not one that parity forbids, and can shrink the spread between polarisations.", "The onsets share the error of HSE06's gap. In our tests on 150 semiconductors to which it gave 1 to 4 eV, HSE06 missed the measured gap by 0.3 eV on average, and was up to about 1 eV too narrow in ionic ones.", "Coordinates of k are in the reciprocal axes of the conventional cell."], "caution": "Some of these results are doubtful; see the notes after them.", "values": {"refractive_index_at_long_wavelengths": 2.36, "electronic_permittivity": 5.56, "refractive_index_at_589_nm": 2.62, "refractive_index_at_589_nm_by_polarisation": {"at 12° from c": 2.37, "at 13° from a": 2.53, "along b": 2.95}, "birefringence_at_long_wavelengths": 0.324, "birefringence_at_589_nm": 0.583, "abbe_number": null, "onset_of_direct_absorption_at_1_per_μm_eV": 1.88, "onset_above_band_gap_eV": 0.7, "onset_of_direct_absorption_at_10_per_μm_eV": 2.85, "direct_absorption_at_589_nm_per_μm": 3.0, "efficiency_of_an_ideal_solar_cell_0.5_μm_thick_by_direct_absorption_percent": 16.9}, "structure": {"cell": {"a": 11.728, "b": 6.459, "c": 7.663, "beta": 114.81}, "sites": [["Ba", "4i", 0.197, 0, 0.7071], ["Hg", "2a", 0, 0, 0], ["B", "4i", 0.4658, 0, 0.2434], ["S", "4i", 0.2991, 0, 0.1683], ["S", "8j", 0.057, 0.2588, 0.2928]], "relaxed_in": "r²SCAN", "starting_structure": "a calculated one from the Alexandria database"}, "ground_state": {"method": "r²SCAN", "program": "dft", "energy_above_hull_meV_per_atom": 55, "magnetic_order": "none"}, "notes_on_the_results": {"notes": ["Every transition is moved up by 0.55 eV, which makes the least direct gap 1.31 eV, as in HSE06. The band gap in HSE06 is 1.18 eV, and without phonons nothing is absorbed between the two.", "The transition across r²SCAN's least direct gap, at a point near k = (0.45, 0, 0.07), is forbidden or nearly so: its Kane energy 2|p|²/m is under 0.01 eV. The first transition at that point whose mean Kane energy is 1 eV or more lies 2.67 eV higher.", "Direct absorption that is under 1 per μm, but can still matter in a thick piece, begins at the least direct gap of 1.31 eV.", "Some polarisation reaches 1 per μm at 1.86 eV, and at 2.44 eV all of them do, a spread of 0.58 eV. The first polarisation lies along b and the last at 5° from c, 90° apart.", "Up to 8 eV, the mean ε₂, smoothed by 0.1 eV, has peaks of 5.4 at 5.4 eV and 6.1 at 7.0 eV.", "Light of 589 nm lies above the direct gap, so the index there is the real part of a complex one, which we haven't tested and which can change fast with the wavelength. The mean index rises by 0.0695 from 656 to 486 nm, for an Abbe number of 23.4, which doesn't count, since the crystal absorbs at or near those wavelengths.", "Sunlight (AM1.5G) offers 40.8 mA/cm² above the band gap of 1.18 eV, of which a film 500 nm thick on a mirror, with no reflection at its front, absorbs 21.1 by direct transitions. With only the radiative loss of a perfect absorber with that gap, a film's efficiency would be 16.9%.", "The remaining notes are on the crystal's structure and ground state.", "Without spin–orbit coupling, a narrow gap in r²SCAN of a compound of Sb, Te, Hg or Tl can be too wide as well as too narrow."]}, "run_times": {"this_property": ["HSE06 single point with band energies (11 atoms, 60 k-points, bands at 5 k-points): 22 s on 16 vCPUs (Intel Xeon).", "r²SCAN single point with independent-particle optics (11 atoms, 144 k-points, 72-point k-mesh for the optics, 100 bands, k·p interpolation between the k-points): 1.8 min on 4 vCPUs (Intel Xeon).", "r²SCAN single point with independent-particle optics (11 atoms, 144 k-points, 1 k-point for the optics, 27 empty bands): 42 s on 4 vCPUs (Intel Xeon).", "Together these used 16 vCPU-minutes."]}}